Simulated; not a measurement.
{"material": "amorphous Nb₀.₇Hf₀.₃O₂.₃₅ on GaN", "family": "amorphous insulators on GaN and silicon carbide", "design": {"channel": "GaN", "host": "Nb", "guest": "Hf", "share": 0.3, "nitrogen": 0}, "what": "one cell of amorphous Nb₀.₇Hf₀.₃O₂.₃₅", "formula": "Hf9Nb20O68", "method": "Quenched from the melt with the learned potential PET-MAD, which also gave the vibrations, and relaxed with its cell in r²SCAN (our DFT code). The gap with vibrations is from one snapshot, so its difference from the gap at rest is noisy. A gap is at Γ. It passes over one filled level for every 20 anions, and up to as many empty ones that are spread over fewer than ten atoms. Our DFT code is version 0.2.0, and VASP is version 6.6.1, in our patched build r10. PET-MAD gives forces in two ways, as the gradient of its energy and by a quicker direct prediction, which needn't agree with it. This cell was quenched with the gradient, and the glasses in the method's own check against measurements with the direct forces. The optical permittivity is from r²SCAN in VASP.", "check_against_measurements": {"summary": "Barriers for holes were compared with 18 photoemission values from three groups, mostly of simple oxides on GaN. A change of insulator within one group's values was 0.63 eV off, against 1.03 eV for predicting no change, but among the metal oxides alone it was hardly better than predicting no change. Barriers for electrons failed the same check (1.6 eV off, no better than no change), and oxynitrides, the interface's own dipole and the other properties are unchecked.", "properties": {"barrier for holes": {"bar": "missed, with an error in a change of 0.63 eV, where 0.5 was allowed and predicting no change gives 1.03", "least_change_taken_as_resolved": "0.65 eV"}}, "failed": {"barrier for electrons": "an error in a change of 1.63 eV, against a bar of 0.50 and 1.60 for predicting no change"}}, "known_limit": "Against 12 measured cases on GaN and SiC, ten of this method's conduction edges were within about 0.8 eV, as often high as low. MgO's was about 3 eV too low, and that of an oxide of Al and Ti 1.5 eV too high. So a change in the barrier for electrons between insulators was no better than predicting none.", "caveats": ["By our own rule, a cell is partly crystallised if its cations' strongest Bragg peak is over half a perfect crystal's. Glassy ones have 0.15 to 0.4 of it, and some lie between.", "The hybrid's gaps of these glasses can miss those of real films by about 2 eV either way. Silica's is 9.9 eV against a measured 8.9 (Afanas'ev and Stesmans, 2000), and MgO's barriers on GaN are 2.3 eV for holes and 0.1 for electrons, against a measured 1.2 and 2.8 (Supardan and colleagues, 2019)."], "quench_ps": 13.8, "partly_crystallised": false, "density_g_cm3": 5.036, "optical_permittivity_zz": 4.04, "gap_ev": {"r2scan": 3.65, "hse06": 4.68, "dielectric_dependent_pbe0": 5.424, "dielectric_dependent_pbe0_with_vibrations": 5.105}, "cations": {"Hf": {"anions_around": 5.667, "median_bond_angstrom": 2.076}, "Nb": {"anions_around": 5.4, "median_bond_angstrom": 1.941}}, "largest_force_left_ev_angstrom": 0.047, "structure_from_learned_potential": {"lattice_angstrom": [[11.522, 0.0, 0.0], [0.0, 11.522, 0.0], [0.0, 0.0, 11.522]], "sites_fractional": [["O", 0.266, 0.4233, 0.1969], ["O", 0.7125, 0.8825, 0.1591], ["O", 0.9397, 0.9754, 0.1333], ["O", 0.8777, 0.5108, 0.3691], ["Hf", 0.1094, 0.6389, 0.683], ["O", 0.9248, 0.2964, 0.5202], ["O", 0.3403, 0.4048, 0.6809], ["Hf", 0.4052, 0.9591, 0.5551], ["Nb", 0.9245, 0.5859, 0.2237], ["O", 0.7194, 0.8325, 0.7185], ["O", 0.2575, 0.2323, 0.8168], ["Hf", 0.5728, 0.3038, 0.9629], ["O", 0.0283, 0.1579, 0.6692], ["O", 0.4064, 0.8168, 0.4496], ["O", 0.6038, 0.4517, 0.0732], ["Hf", 0.6995, 0.487, 0.3821], ["O", 0.5714, 0.9019, 0.9413], ["O", 0.5123, 0.7319, 0.8186], ["Nb", 0.4359, 0.2581, 0.6681], ["O", 0.0905, 0.62, 0.8596], ["O", 0.5227, 0.2616, 0.806], ["O", 0.0863, 0.4515, 0.6577], ["Nb", 0.2313, 0.1016, 0.9099], ["O", 0.5716, 0.506, 0.7181], ["Nb", 0.6717, 0.7716, 0.8634], ["Nb", 0.3165, 0.4615, 0.0411], ["O", 0.1771, 0.4104, 0.9777], ["O", 0.2158, 0.2502, 0.5466], ["Hf", 0.7489, 0.5347, 0.0016], ["O", 0.6453, 0.0811, 0.252], ["O", 0.5546, 0.7402, 0.2699], ["O", 0.7054, 0.6681, 0.4207], ["O", 0.3806, 0.1072, 0.6477], ["Hf", 0.0254, 0.1161, 0.1761], ["Nb", 0.4081, 0.5468, 0.7254], ["Nb", 0.8669, 0.1868, 0.621], ["O", 0.4646, 0.6023, 0.547], ["O", 0.8634, 0.7643, 0.259], ["Nb", 0.1481, 0.7115, 0.9753], ["O", 0.536, 0.5297, 0.321], ["O", 0.4089, 0.3338, 0.0187], ["Nb", 0.8735, 0.8328, 0.0925], ["Nb", 0.0188, 0.3619, 0.99], ["Nb", 0.7355, 0.4582, 0.7203], ["Nb", 0.4148, 0.8651, 0.8634], ["O", 0.8767, 0.5274, 0.7001], ["O", 0.132, 0.1296, 0.3146], ["O", 0.903, 0.4635, 0.9656], ["O", 0.9064, 0.9873, 0.5976], ["O", 0.4576, 0.9735, 0.1468], ["O", 0.7531, 0.1294, 0.5021], ["O", 0.5291, 0.2849, 0.5538], ["O", 0.3708, 0.8859, 0.7139], ["O", 0.7939, 0.2988, 0.711], ["O", 0.0748, 0.8069, 0.7048], ["Nb", 0.7441, 0.1685, 0.3416], ["Hf", 0.1381, 0.2973, 0.7032], ["O", 0.8839, 0.6558, 0.0713], ["O", 0.0588, 0.6555, 0.2826], ["Nb", 0.5955, 0.002, 0.1024], ["O", 0.2893, 0.7926, 0.9342], ["O", 0.6389, 0.6801, 0.037], ["O", 0.4137, 0.5901, 0.1095], ["O", 0.8908, 0.1489, 0.2889], ["O", 0.1855, 0.9901, 0.5411], ["O", 0.3701, 0.5339, 0.8829], ["O", 0.1338, 0.0119, 0.8235], ["O", 0.0387, 0.8122, 0.0307], ["O", 0.1952, 0.6138, 0.0886], ["O", 0.7436, 0.4566, 0.5474], ["O", 0.0197, 0.6337, 0.5394], ["O", 0.7433, 0.0784, 0.713], ["O", 0.9625, 0.2471, 0.088], ["O", 0.7333, 0.6209, 0.8458], ["O", 0.5713, 0.9658, 0.5759], ["O", 0.2815, 0.6417, 0.6786], ["Nb", 0.22, 0.1229, 0.4488], ["Nb", 0.714, 0.7957, 0.3272], ["O", 0.1039, 0.4479, 0.4054], ["O", 0.2956, 0.6097, 0.3574], ["O", 0.7025, 0.4015, 0.8868], ["Nb", 0.7301, 0.9603, 0.6115], ["O", 0.3652, 0.0734, 0.4166], ["Nb", 0.4395, 0.6642, 0.4079], ["Nb", 0.5613, 0.5995, 0.1612], ["O", 0.1607, 0.121, 0.053], ["Hf", 0.9484, 0.4805, 0.5331], ["O", 0.7394, 0.9073, 0.4344], ["O", 0.7422, 0.5513, 0.2047], ["O", 0.3719, 0.0226, 0.9178], ["O", 0.7998, 0.8459, 0.949], ["Hf", 0.064, 0.9675, 0.6658], ["O", 0.7027, 0.3212, 0.3242], ["O", 0.0309, 0.2906, 0.8488], ["O", 0.6117, 0.1505, 0.027], ["Nb", 0.1674, 0.5237, 0.2875], ["O", 0.023, 0.469, 0.1703]]}, "structure_after_r2scan": {"lattice_angstrom": [[11.569, -0.402, -0.056], [-0.402, 11.613, 0.065], [-0.056, 0.065, 11.186]], "sites_fractional": [["O", 0.2486, 0.4345, 0.1923], ["O", 0.7133, 0.8876, 0.1617], ["O", 0.9426, 0.9761, 0.1547], ["O", 0.8653, 0.5302, 0.3944], ["Hf", 0.1352, 0.6554, 0.7034], ["O", 0.9748, 0.3216, 0.5584], ["O", 0.3227, 0.3958, 0.6628], ["Hf", 0.4476, 0.9577, 0.5523], ["Nb", 0.92, 0.5856, 0.2315], ["O", 0.6923, 0.8404, 0.7189], ["O", 0.2271, 0.2324, 0.8009], ["Hf", 0.556, 0.3022, 0.9462], ["O", 0.0347, 0.1352, 0.6571], ["O", 0.4701, 0.8081, 0.4653], ["O", 0.5899, 0.4499, 0.0573], ["Hf", 0.6882, 0.4867, 0.3806], ["O", 0.5771, 0.9135, 0.9482], ["O", 0.5073, 0.7305, 0.8465], ["Nb", 0.4035, 0.2462, 0.6433], ["O", 0.0854, 0.6124, 0.8746], ["O", 0.494, 0.26, 0.7874], ["O", 0.1065, 0.4751, 0.671], ["Nb", 0.2314, 0.1112, 0.9136], ["O", 0.5523, 0.5161, 0.7433], ["Nb", 0.6657, 0.7638, 0.8692], ["Nb", 0.302, 0.4424, 0.0286], ["O", 0.1495, 0.3923, 0.9749], ["O", 0.2323, 0.2362, 0.535], ["Hf", 0.7472, 0.5313, 0.9984], ["O", 0.6899, 0.0943, 0.245], ["O", 0.5497, 0.7325, 0.2456], ["O", 0.6672, 0.6666, 0.4184], ["O", 0.355, 0.0861, 0.6278], ["Hf", 0.0379, 0.1173, 0.1782], ["Nb", 0.3974, 0.5364, 0.7161], ["Nb", 0.8795, 0.2088, 0.6545], ["O", 0.4492, 0.5726, 0.5399], ["O", 0.8487, 0.7608, 0.2652], ["Nb", 0.1407, 0.7249, 0.9782], ["O", 0.5267, 0.5164, 0.3076], ["O", 0.3892, 0.3176, 0.0128], ["Nb", 0.8762, 0.8326, 0.0954], ["Nb", 0.9946, 0.343, 0.9539], ["Nb", 0.7161, 0.4654, 0.7075], ["Nb", 0.422, 0.8764, 0.8753], ["O", 0.8611, 0.5247, 0.6679], ["O", 0.1398, 0.102, 0.324], ["O", 0.89, 0.4459, 0.991], ["O", 0.9052, 0.907, 0.6123], ["O", 0.4781, 0.9853, 0.1617], ["O", 0.8134, 0.1249, 0.5099], ["O", 0.4965, 0.27, 0.5261], ["O", 0.4084, 0.8879, 0.7149], ["O", 0.7641, 0.3062, 0.6834], ["O", 0.109, 0.8133, 0.7627], ["Nb", 0.7819, 0.1797, 0.3485], ["Hf", 0.1331, 0.3051, 0.664], ["O", 0.8861, 0.6577, 0.0723], ["O", 0.0534, 0.6689, 0.2859], ["Nb", 0.6106, 0.0136, 0.1005], ["O", 0.293, 0.7961, 0.9437], ["O", 0.6485, 0.677, 0.0354], ["O", 0.4047, 0.578, 0.0879], ["O", 0.9254, 0.1974, 0.2843], ["O", 0.1588, 0.9619, 0.5449], ["O", 0.3378, 0.5143, 0.8759], ["O", 0.1161, 0.0196, 0.8511], ["O", 0.0362, 0.826, 0.0346], ["O", 0.1801, 0.6317, 0.1005], ["O", 0.6616, 0.4588, 0.5519], ["O", 0.0446, 0.6634, 0.5578], ["O", 0.8044, 0.0713, 0.7316], ["O", 0.9645, 0.2171, 0.048], ["O", 0.7384, 0.624, 0.8383], ["O", 0.6022, 0.0183, 0.5805], ["O", 0.3041, 0.6607, 0.6842], ["Nb", 0.2293, 0.0856, 0.4605], ["Nb", 0.7037, 0.7993, 0.3225], ["O", 0.1197, 0.479, 0.4136], ["O", 0.3117, 0.6356, 0.3367], ["O", 0.6959, 0.398, 0.8759], ["Nb", 0.7543, 0.9608, 0.6155], ["O", 0.3623, 0.0265, 0.4083], ["Nb", 0.4599, 0.6584, 0.4062], ["Nb", 0.5489, 0.5899, 0.1488], ["O", 0.1779, 0.1332, 0.0665], ["Hf", 0.9835, 0.5057, 0.5331], ["O", 0.733, 0.9071, 0.4371], ["O", 0.7391, 0.538, 0.2003], ["O", 0.3672, 0.0286, 0.9108], ["O", 0.8018, 0.8504, 0.95], ["Hf", 0.0564, 0.9552, 0.6854], ["O", 0.7224, 0.3208, 0.3504], ["O", 0.9799, 0.2926, 0.7957], ["O", 0.6094, 0.1614, 0.0174], ["Nb", 0.1714, 0.5496, 0.2771], ["O", 0.011, 0.4706, 0.1968]]}, "run_times": ["r²SCAN and HSE06 on the channel's crystal in our DFT code (4 atoms): 11 s on 16 vCPUs (Intel Xeon).", "melt and quench of the insulator on the channel with PET-MAD, 10 runs (281 atoms): 1,244 to 2,333 s each on 16 vCPUs (AMD EPYC).", "r²SCAN relaxation of the stack in our DFT code, 10 runs (371 atoms): 464 to 2,233 s each on 16 vCPUs (AMD EPYC, Intel Xeon).", "melt, quench and vibrations of the glass with PET-MAD, on its energy's gradient, 6 runs (97 atoms): 3,056 to 4,097 s each on 4 vCPUs (AMD EPYC).", "r²SCAN relaxation of the glass in our DFT code, 6 runs (97 atoms): 85 to 609 s each on 16 vCPUs (AMD EPYC).", "levels of the glass in our DFT code, once with HSE06 and twice with dielectric-dependent PBE0, 6 runs (97 atoms): 247 to 497 s each on 16 vCPUs (AMD EPYC, Intel Xeon)."]}